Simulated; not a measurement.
{"formula": "Cu3Fe4V6O24", "space_group": "P-1", "property": "Bader charges", "method": {"name": "r²SCAN+U (U = 3 eV on Cu, 2.5 eV on Fe and 1 eV on V), with Bader's analysis of the density", "program": "our DFT code", "known_error": "In our tests on over 100 crystals, our DFT code's and VASP's mean charges of an element differed by 0.01 e in the median, and by about 0.3 e at most, in perchlorates, where our DFT code's match a calculation with all the electrons."}, "notes": ["Sites are numbered by element in the order of the structure's list, and are given only where an element's atoms differ by 0.05 e or more.", "A Bader charge is not an oxidation state: in a salt it's usually smaller, and in an alloy it also counts how the atoms share the space.", "Our own script averages the atoms' charges, and gives any maximum of the density on a bond between two like atoms of a non-metal or metalloid to those atoms.", "The remaining notes are on the crystal's structure and ground state.", "In our tests on ten oxides and oxychlorides of divalent Cu, the gap in r²SCAN with a U missed measured ones by 0.4 eV on average, and was from 1.0 too narrow to 0.4 too wide.", "r²SCAN+U can choose the wrong magnetic order, or give one to a crystal that really has none.", "Where Cu is beyond divalent, the gap and the moments can be false: r²SCAN with a U gave both to LaCuO₃, whose films are paramagnetic metals (Wang et al., arXiv:2504.07369, 2025)."], "structure": {"cell": {"a": 6.575, "b": 8.037, "c": 9.766, "alpha": 106.22, "beta": 103.91, "gamma": 102.19}, "sites": [["Cu", "1a", 0, 0, 0], ["Cu", "2i", 0.2766, 0.7916, 0.2886], ["Fe", "2i", 0.0432, 0.7061, 0.5108], ["Fe", "2i", 0.3797, 0.4477, 0.1094], ["V", "2i", 0.1083, 0.6037, 0.8364], ["V", "2i", 0.2213, 0.1548, 0.7709], ["V", "2i", 0.4097, 0.2309, 0.377], ["O", "2i", 0.0044, 0.2126, 0.6693], ["O", "2i", 0.0754, 0.5579, 0.6459], ["O", "2i", 0.1252, 0.5209, 0.149], ["O", "2i", 0.1293, 0.8183, 0.92], ["O", "2i", 0.1835, 0.9385, 0.6853], ["O", "2i", 0.2088, 0.1915, 0.955], ["O", "2i", 0.2355, 0.2796, 0.4731], ["O", "2i", 0.2996, 0.0153, 0.2532], ["O", "2i", 0.3312, 0.5379, 0.9246], ["O", "2i", 0.3413, 0.7373, 0.49], ["O", "2i", 0.44, 0.3671, 0.2724], ["O", "2i", 0.4757, 0.2694, 0.7699]], "relaxed_in": "r²SCAN+U (U = 3 eV on Cu, 2.5 eV on Fe and 1 eV on V)", "starting_structure": "a measured one from the Crystallography Open Database"}, "values": {"mean_charges_e": {"Cu": 1.31, "Fe": 2.0, "V": 2.31, "O": -1.07}, "charges_of_unlike_sites_e": {"O1": -1.13, "O2": -1.12, "O3": -1.08, "O4": -0.95, "O5": -0.97, "O6": -1.1, "O7": -1.05, "O8": -1.03, "O9": -1.19, "O10": -1.13, "O11": -1.07, "O12": -1.08}, "mean_basin_volumes_Å3": {"Cu": 10.6, "Fe": 7.6, "V": 7.5, "O": 14.5}}, "ground_state": {"method": "r²SCAN+U", "program": "our DFT code", "energy_above_hull_meV_per_atom": 0, "magnetic_order": "antiferromagnetic"}, "run_times": {"this_property": ["Our DFT code, r²SCAN+U single point with Bader charges (74 atoms, 48 k-points, spin-polarised): 7.0 min on 16 vCPUs (AMD EPYC)."]}}